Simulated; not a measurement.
{"formula": "Bi2W3O10(TeO3)2", "space_group": "C2/c", "property": "relaxed structure and formation energy", "method": {"name": "r²SCAN", "program": "dft", "known_error": "On oxides and halides in our tests, it missed measured formation enthalpies by 0.07 eV per atom and volumes by 1% on average. Its competing phases and elements may have used one too. Put on one zero, their energies agreed within 0.13 meV per atom in nine of ten, but about one magnetic run in fifty ended in another state."}, "notes": ["A learned potential took the relaxation's first steps, and DFT finished it. No distortion of lower symmetry was looked for, except any that an order of spins or orbitals brings, so the crystal may be unstable against one.", "The values with spin–orbit coupling rest on a further run, with no atom moved. All the others leave it out. In our tests on four compounds of Pb, formation energies lay 0.12 eV per atom below measured enthalpies on average without the coupling, and 0.03 below with it.", "The hull is built from a list of measured and predicted phases of these elements, in the same method. Most of those were relaxed by a learned potential and then loosely by DFT, which in a few left the potential's cell as it was.", "In our tests the cohesive energies of 22 transition metals missed by 0.4 eV per atom on average, and a compound carries its elements' errors in proportion.", "Without spin–orbit coupling, which lowers free atoms of Tl, Pb, Bi and Po, the cohesive energy is too high.", "A label such as W1 counts that element's sites, in the structure's order.", "Our list of phases has no other structure of this formula, so none was compared.", "With spin–orbit coupling a gap in r²SCAN is usually too narrow, so it needn't be nearer the real one than the gap without."], "caution": "Some of these results are doubtful; see the notes after them.", "structure": {"cell": {"a": 21.457, "b": 5.57, "c": 12.953, "beta": 124.2}, "sites": [["Bi", "8f", 0.2227, 0.1726, 0.3443], ["W", "4e", 0, 0.3605, 0.25], ["W", "8f", 0.1276, 0.145, 0.9646], ["Te", "8f", 0.0936, 0.303, 0.6555], ["O", "8f", 0.0436, 0.343, 0.8763], ["O", "8f", 0.0476, 0.1548, 0.3753], ["O", "8f", 0.0848, 0.4173, 0.2391], ["O", "8f", 0.1202, 0.111, 0.794], ["O", "8f", 0.1256, 0.0644, 0.0971], ["O", "8f", 0.1964, 0.3722, 0.0295], ["O", "8f", 0.1925, 0.3943, 0.7183], ["O", "8f", 0.1953, 0.1145, 0.4909]], "relaxed_in": "r²SCAN", "before_relaxation": {"source": "a calculated one from the Materials Project", "space_group": "C2/c", "cell": {"a": 21.789, "b": 5.617, "c": 13.086, "beta": 124.17}, "sites": [["Bi", "8f", 0.2228, 0.1678, 0.3433], ["W", "4e", 0, 0.3709, 0.25], ["W", "8f", 0.126, 0.1361, 0.9624], ["Te", "8f", 0.0955, 0.3047, 0.6561], ["O", "8f", 0.0416, 0.3473, 0.8765], ["O", "8f", 0.048, 0.1521, 0.3758], ["O", "8f", 0.0861, 0.4137, 0.2402], ["O", "8f", 0.121, 0.112, 0.7953], ["O", "8f", 0.1258, 0.0567, 0.0999], ["O", "8f", 0.1941, 0.372, 0.0297], ["O", "8f", 0.1943, 0.3985, 0.7219], ["O", "8f", 0.1966, 0.114, 0.4923]]}}, "values": {"formation_energy_eV_per_atom": -1.817, "energy_above_hull_meV_per_atom": 0, "cohesive_energy_eV_per_atom": 5.23, "band_gap_eV": 3.38, "gap_is_direct": true, "least_direct_gap_eV": 3.38, "density_g_per_cm3": 7.68, "volume_Å3_per_atom": 13.92, "magnetic_order": "none", "formation_energy_with_spin_orbit_eV_per_atom": -1.758, "band_gap_with_spin_orbit_eV": 3.16, "least_direct_gap_with_spin_orbit_eV": 3.23, "dimensions_of_bonding": 3, "is_polar": false, "nearest_neighbours_Å": {"W–O": 1.76, "Te–O": 1.87, "Bi–O": 2.2}, "neighbours": {"Bi": "8 O at 2.20 to 2.82 Å", "W1 and W2": "6 O at 1.76 to 2.20 Å [WO₆ octahedron, uneven bonds, angles 74 to 102°]", "Te": "4 O (3 at 1.87 to 1.97 and 1 at 2.41 Å) [TeO₃ trigonal pyramid]", "O1 and O2": "2 W (1 at 1.77 to 1.86 and 1 at 2.13 to 2.20 Å) (142 to 148° apart)", "O3": "1 W at 1.93 Å, 1 Te at 1.97 Å (W–O–Te 124°) and 1 Bi at 2.82 Å", "O4": "1 Te at 1.88 Å, 1 W at 2.13 Å (Te–O–W 138°) and 1 Bi at 2.48 Å", "O5": "1 W at 1.80 Å, 1 Te at 2.41 Å (W–O–Te 132°) and 1 Bi at 2.73 Å", "O6": "1 W at 1.76 Å and 1 Bi at 2.30 Å (W–O–Bi 163°)", "O7": "1 Te at 1.87 Å and 2 Bi at 2.40 and 2.78 Å", "O8": "1 W at 1.94 Å and 2 Bi at 2.20 and 2.31 Å"}, "shortest_distances_of_other_pairs_Å": {"Bi–Bi": 3.62, "Bi–W": 3.65, "W–W": 3.78}, "lowest_mixture_of_other_formulas": [{"formula": "Bi2WO4(TeO3)2", "space_group": "C2/c", "share_of_atoms": 0.652, "formation_energy_eV_per_atom": -1.542, "structure_is_from": "the Materials Project"}, {"formula": "WO3", "space_group": "Pbcn", "share_of_atoms": 0.348, "formation_energy_eV_per_atom": -2.313, "structure_is_from": "the Materials Project"}], "energy_above_that_mixture_meV_per_atom": -7}, "notes_on_the_results": {"notes": ["Through its 8 O, Bi shares edges with 1 Bi, 1 W and 2 Te, and corners with 2 Bi, 4 W and 1 Te. Through its 6 O, W1 shares corners with 2 Bi, 4 W (W–O–W 142 to 148°) and 2 Te. Through its 6 O, W2 shares an edge with 1 Bi, and corners with 3 Bi, 2 W (W–O–W 142 to 148°) and 2 Te. Through its 4 O, Te shares edges with 2 Bi, and corners with 1 Bi and 3 W.", "The formation energy is relative to rhombohedral Bi, bcc W, trigonal Te and O₂ molecules.", "The relaxed crystal is itself among the listed phases, one from the Materials Project, and the Materials Project or the COD lists a sample in its space group.", "No moments survive from a start with parallel spins.", "The band gap is direct, at Γ.", "Its band edges weren't searched for again with spin–orbit coupling, so its gap with that may be too wide.", "Without spin–orbit coupling, a wide gap in r²SCAN of an oxide of Bi is typically within about 10% of the measured edge of absorption."]}, "run_times": {"relaxation_and_ground_state": ["The learned potential PET-MAD, first guess at the structure, which DFT may not use (46 atoms): 16 s on 4 vCPUs (AMD EPYC).", "r²SCAN single point, 2 runs (46 atoms): 20 s (24 k-points, spin-polarised) and 24 s (81 k-points) on 16 vCPUs (AMD EPYC).", "r²SCAN single point (46 atoms, 16 k-points): 25 s on 4 vCPUs (AMD EPYC).", "r²SCAN relaxation (46 atoms, 24 k-points, 8 steps): 24 s on 16 vCPUs (AMD EPYC).", "r²SCAN single point with band energies, 3 runs (46 atoms, 24 k-points): from 16 s (bands at 14 k-points) to 26 s (bands at 34 k-points) on 16 vCPUs (AMD EPYC), summing to 61 s.", "r²SCAN+SOC single point with band energies (46 atoms, 16 k-points, bands at 11 k-points): 50 s on 16 vCPUs (AMD EPYC).", "Together these used 50 vCPU-minutes."]}}